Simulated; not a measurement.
{"formula": "BiAlTaO6", "space_group": "P312", "property": "electric field gradients and quadrupole couplings", "method": {"name": "r²SCAN", "program": "dft", "known_error": "In our tests on 74 crystals, 83 quadrupole couplings of various elements lay typically 10% from the measured ones, and within 25% four times in five, though small ones can be far off."}, "notes": ["The gradients are for atoms at rest. Vzz is the tensor's principal value of largest size. A coupling is the size of eQVzz/h, for the isotope's tabulated quadrupole moment Q (Stone, IAEA, INDC(NDS)-0833, 2021, and for Bi arXiv:2503.19488). The gradients are calculated with harder PAW data than usual, which can change the gradients at elements other than Bi by about a tenth.", "Spin–orbit coupling is left out, which can move the gradients at and beside Bi and Ta. In our tests it moved some heavy elements' by next to nothing, and Bi's in Bi₂Se₃ by over half."], "caution": "Some of these results are doubtful; see the notes after them.", "values": {"sites": {"Bi": {"Vzz_1e21_V_per_m2": -5.64, "asymmetry": 0.0, "Vzz_axis": "along c", "isotope": "209Bi", "quadrupole_coupling_size_MHz": 57.6, "highest_NQR_line_MHz": 9.6}, "Al": {"Vzz_1e21_V_per_m2": 0.22, "asymmetry": 0.0, "isotope": "27Al", "quadrupole_coupling_size_MHz": 0.771, "highest_NQR_line_MHz": 0.231}, "Ta": {"Vzz_1e21_V_per_m2": 18.3, "asymmetry": 0.0, "isotope": "181Ta", "quadrupole_coupling_size_MHz": 1404, "highest_NQR_line_MHz": 301}, "O": {"Vzz_1e21_V_per_m2": 7.51, "asymmetry": 0.47, "isotope": "17O", "quadrupole_coupling_size_MHz": 4.65, "highest_NQR_line_MHz": 1.34}}}, "structure": {"cell": {"a": 5.118, "c": 4.713}, "sites": [["Bi", "1a", 0, 0, 0], ["Al", "1d", "1/3", "2/3", 0.5], ["Ta", "1f", "2/3", "1/3", 0.5], ["O", "6l", 0.0107, 0.3678, 0.2784]], "relaxed_in": "r²SCAN", "starting_structure": "a calculated one from the Alexandria database"}, "ground_state": {"method": "r²SCAN", "program": "dft", "energy_above_hull_meV_per_atom": 111, "magnetic_order": "none"}, "notes_on_the_results": {"notes": ["By Löwdin's projections, Bi's p orbital along the axis of Vzz holds 0.51 electrons, and the two across it 0.49 each on average. These counts move charge from anions to cations, so they compare only between sites with like neighbours, and to about 0.03 electron. In our tests an imbalance of under 0.2 electron followed the gradient poorly.", "At Al, Ta and O, a coarser mesh of k-points may change the gradient by up to a quarter, or by 0.04 × 10²¹ V/m² where it is small.", "The remaining notes are on the crystal's structure and ground state.", "By the formula's charges, its Bi has a partly filled s shell, so in the real crystal those ions may split into two valences and open a gap. In our tests BaBiO₃, SrBiO₃ and BiO₂ were metals with one Bi site, but had gaps in lower forms with two."]}, "run_times": {"this_property": ["r²SCAN single point with electric field gradients, 2 runs (9 atoms, 800 eV cutoff): 46 s (2,366 k-points) and 51 s (4,050 k-points) on 16 vCPUs (Intel Xeon).", "r²SCAN single point (9 atoms, 1,100 k-points): 40 s on 4 vCPUs (Intel Xeon).", "Together these used 29 vCPU-minutes."]}}